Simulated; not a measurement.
{"formula": "Pr2Ru3Ge5", "space_group": "Ibam", "property": "Bader charges", "method": {"name": "r²SCAN, with Bader's analysis of the density", "program": "our DFT code", "known_error": "In our tests on ten compounds of lanthanides with 4f in the core, our DFT code's charge on the lanthanide was 0.03 to 0.08 e higher than VASP's, and no other element's differed by more."}, "notes": ["Sites are numbered by element in the order of the structure's list, and are given only where an element's atoms differ by 0.05 e or more.", "A Bader charge is not an oxidation state: in a salt it's usually smaller, and in an alloy it also counts how the atoms share the space.", "Our own script averages the atoms' charges, and gives any maximum of the density on a bond between two like atoms of a non-metal or metalloid to those atoms.", "Electrons between the atoms, as in an electride, count as an atom's unless the density has a maximum there.", "The remaining notes are on the crystal's structure and ground state.", "Pr is calculated as trivalent, with its 4f electrons held in the core, so their moment and levels are left out. Its PAW file is pslibrary's, regenerated with an added f projector that was set by agreement with VASP."], "structure": {"cell": {"a": 9.985, "b": 12.491, "c": 5.887}, "sites": [["Pr", "8j", 0.2315, 0.364, 0], ["Ru", "4a", 0, 0, 0.25], ["Ru", "8j", 0.094, 0.6452, 0], ["Ge", "4b", 0.5, 0, 0.25], ["Ge", "8g", 0, 0.2111, 0.25], ["Ge", "8j", 0.1689, 0.092, 0]], "relaxed_in": "r²SCAN", "starting_structure": "a calculated one from the Materials Project"}, "values": {"mean_charges_e": {"Pr": 1.56, "Ru": -0.67, "Ge": -0.22}, "charges_of_unlike_sites_e": {"Ru1": -0.48, "Ru2": -0.77, "Ge1": -0.13, "Ge2": -0.24, "Ge3": -0.25}, "mean_basin_volumes_Å3": {"Pr": 19.4, "Ru": 19.2, "Ge": 17.4}}, "ground_state": {"method": "r²SCAN", "program": "our DFT code", "energy_above_hull_meV_per_atom": 0, "magnetic_order_without_4f_moments": "none"}, "run_times": {"this_property": ["Our DFT code, r²SCAN single point with Bader charges (20 atoms, 288 k-points): 41 s on 16 vCPUs (AMD EPYC)."]}}